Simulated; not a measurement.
{"formula": "Na5Ce3Se8", "space_group": "R-3m", "property": "electric field gradients and quadrupole couplings", "method": {"name": "r²SCAN+rVV10", "program": "dft", "known_error": "In our tests on 74 crystals, none a known magnet or with a U, 83 quadrupole couplings lay typically 10% from the measured ones, but small ones can be far off, and in four salts with nearly degenerate d orbitals Fe's Mössbauer splittings were mostly 1.6 to 3 times too large."}, "notes": ["The gradients are for atoms at rest. Vzz is the tensor's principal value of largest size. A coupling is the size of eQVzz/h, for the isotope's tabulated quadrupole moment Q (Stone, IAEA, INDC(NDS)-0833, 2021). A site's number counts its element's sites in the structure's order.", "Spin–orbit coupling is left out, which can move the gradients at and beside Ce. In our tests it moved some heavy elements' by next to nothing, and Bi's in Bi₂Se₃ by over half.", "The gradients are those of the magnetic state, whose order, uneven filling of the orbitals or slight distortion can give a site a gradient or an asymmetry that the structure's symmetry forbids. Where it makes a site's atoms differ, the largest is given. An NQR line leaves out the hyperfine field of that order, which would split it.", "The remaining notes are on the crystal's structure and ground state.", "r²SCAN leaves the 4f electron of trivalent Ce at the Fermi level, which can make an insulator a metal. A partly filled 4f shell has several states in r²SCAN, and a calculation can end in one that is up to 0.1 eV per atom above the lowest.", "r²SCAN+rVV10 can give a metal moments that are too large, or that the real one lacks, and can choose the wrong order."], "caution": "Some of these results are doubtful; see the notes after them.", "structure": {"cell": {"a": 8.441, "c": 20.347}, "sites": [["Na", "3a", 0, 0, 0], ["Na", "3b", 0, 0, 0.5], ["Na", "9d", 0.5, 0, 0.5], ["Ce", "9e", 0.5, 0, 0], ["Se", "6c", 0, 0, 0.2533], ["Se", "18h", 0.1609, 0.8391, 0.589]], "relaxed_in": "r²SCAN+rVV10", "starting_structure": "a calculated one from the Alexandria database"}, "values": {"sites": {"Na1": {"Vzz_1e21_V_per_m2": 0.2, "asymmetry": 0.0, "Vzz_axis": "along c", "isotope": "23Na", "quadrupole_coupling_size_MHz": 0.511, "highest_NQR_line_MHz": 0.255}, "Na2": {"Vzz_1e21_V_per_m2": -0.15, "asymmetry": 0.0, "Vzz_axis": "along c", "isotope": "23Na", "quadrupole_coupling_size_MHz": 0.384, "highest_NQR_line_MHz": 0.192}, "Na3": {"Vzz_1e21_V_per_m2": 0.07, "asymmetry": 0.21, "Vzz_axis": "at right angles to c", "isotope": "23Na", "quadrupole_coupling_size_MHz": 0.183, "highest_NQR_line_MHz": 0.092}, "Ce": {"Vzz_1e21_V_per_m2": null}, "Se1": {"Vzz_1e21_V_per_m2": -0.36, "asymmetry": 0.0}, "Se2": {"Vzz_1e21_V_per_m2": -3.21, "asymmetry": 0.25}}}, "ground_state": {"method": "r²SCAN+rVV10", "program": "dft", "energy_above_hull_meV_per_atom": 15, "magnetic_order": "ferromagnetic", "kind_of_order_is_decided_in_this_method": false}, "notes_on_the_results": {"notes": ["In 10²¹ V/m², Vzz comes out as +7.26 (asymmetry 0.08) at Ce. That isn't given as a value, since the f shell may be partly filled, and this calculation can't be relied on for which of its orbitals are filled.", "At Se1 and Se2, a coarser mesh of k-points may change the gradient by up to a quarter, or by 0.04 × 10²¹ V/m² where it is small.", "The remaining notes are on the crystal's structure and ground state.", "The magnetic order is undecided, since the lowest states are too close to rank with confidence."]}, "run_times": {"this_property": ["r²SCAN+rVV10 single point with electric field gradients, 2 runs (16 atoms, spin-polarised): 2.4 min (6×6×6 k-mesh) and 5.7 min (8×8×8 k-mesh) on 16 vCPUs (Intel Xeon)."]}}